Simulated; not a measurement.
{"title": "SiCl₂ leaving (*Ge)₂(*GeCl)SiCl, with its neighbour's Cl, on Si₀.₅Ge₀.₅(100)-(2×1), with one Cl on each dimer atom, at site 4", "sort": "elimination of a divalent product", "process": "chemical etching, by neutral molecules or atoms in a vacuum, with no ions, light or solvent", "equation": "(*Ge)₂(*GeCl)SiCl → the surface without it + SiCl₂(g)", "notation": "A star marks an atom that is bound to the rest of the solid, a dot a dangling bond, and (g) one molecule or atom in the gas.", "surface": "Si₀.₅Ge₀.₅(100)-(2×1), with one Cl on each dimer atom.", "series": [{"series": "A surface atom takes its neighbour's end group and leaves with two (the atom's end groups: Cl; the atom's bonds to the solid: 3; the group that moves: Cl)", "what_changes": "the surface and its site", "here": "Si₀.₅Ge₀.₅(100)-(2×1), with one Cl on each dimer atom; site 4; (*Ge)₂(*GeCl)SiCl"}, {"series": "A surface atom takes its neighbour's end group and leaves with two (the surface: Si₀.₅Ge₀.₅(100)-(2×1), with one X on each dimer atom; the site: atom 53, (*Ge)₂(*GeX)SiX; the atom's end groups: X; the atom's bonds to the solid: 3; the group that moves: X)", "what_changes": "the halogen X", "here": "Cl"}], "method": {"slab": "The slab was cut from the bulk crystal, with 7 atomic layers and an H-capped back. The lowest 2 layers and their H are held. For this record DFT relaxed all but the 32 held atoms of the slab's 80 (Ge₂₈Si₂₈H₁₆Cl₈), in a periodic cell of 11.07 by 11.07 Å at 90° (1.22 nm²) that is 25 Å high. The cell's sides and the held atoms' places were set beforehand, with our DFT code, another plane-wave PAW code.", "dft": "Plane-wave PAW DFT in VASP 6.6.1, with a cutoff of 500 eV, a 2×2 mesh of k-points shifted from Γ by 0.5 and 0.5 of a step, Gaussian smearing of 0.01 eV and a dipole correction. Each gas is one molecule in a box, at the same cutoff. The PAW datasets are VASP's Cl_h, Ge_GW, Ge_d, H_GW and Si, whose projectors are applied in real space on slabs. Of an element's two, the one with the d shell as valence is for its atoms in the bonds that the search named, those that leave, those bound to N, O or F before the step, and a gas's. Structures were converged on r²SCAN+rVV10's own forces, to 0.03 eV/Å unless a doubt says otherwise, by our optimiser, in which a learned potential only chooses the next point. Each energy is then a single point from a fresh start, with its total moment held at a whole number. Where a closed shell on a slab had orbitals that polarise easily, or a narrow gap, a start with opposed moments was tried too, and a triplet if that won, if the gap was narrow or, in r²SCAN+rVV10, if one atom had filled and empty levels close together. A molecule with a small gap was tried at other total moments. Other methods began from r²SCAN+rVV10's moments, and on a slab kept an open shell's total. The lowest state is given, and that search can miss a lower one. The values in HSE06-D3(BJ), rev-vdW-DF2 and RPBE are such single points on r²SCAN+rVV10's structures, and not those methods' own minima or saddles. RPBE has no dispersion term, so can put a state that dispersion binds, as it does a large adsorbed molecule, far too high. Short launches in RPBE start each run, seed its spins, and print the charges of r²SCAN+rVV10's orbitals, which they then hold still. Their energies and forces, of which VASP can warn, aren't used. HSE06's exact exchange is on VASP's coarser grid (PRECFOCK = Fast), which by an estimate puts about 1% of such cases off by 0.02 to 0.05 eV, or over 10% of a small value.", "search": "Paths were searched with the potential PET-MAD (PET-MAD-S 1.6, learned from r²SCAN without spin), with D3(BJ) added. From 3 choices of reacting atoms it relaxed 97 poses with the bonds half made, tried to climb from 7 of them to saddles, and drove the bonds from 10 other starts, and found 3 paths, repeats included. The choices were of these sorts: directly; with the two other neighbours drawn together; with the giver drawn towards the vacancy. 3 of the lowest paths were then tried in DFT. The record gives the lowest, preferring those without side reactions. Each saddle has a negative curvature in DFT, and was followed down on both sides. A lower path, or another reaction altogether, may exist. Beside those counts, a second search from 26 new starts, with another learned potential, offered DFT no further path. The lowest product was also sought by a second search, from new starts.", "zero_point_terms": "They are harmonic, from the vibrations of 14 atoms at and around the reacting bonds, with all the others held. DFT's are from central differences of 0.03 Å, which soften the turning of an X–H, so that a free H₂'s or HF's reads up to about 200i cm⁻¹. "}, "known_errors": ["Against seven measured activation energies of eliminations from silanes, halodisilanes and germanes in the gas, r²SCAN+rVV10 with zero-point terms was off by 0.18 eV on average (8%), and missed our mark on the changes between like reactions (0.28 eV off, or about 100% of their mean size). On those molecules ωB97M-V (7%) and CCSD(T) (5%) met our marks. Taking SiF₂, SiCl₂, GeCl₂ or GeBr₂ out of a whole dimer on a perfect (100) terrace needed about twice the energy that their measured desorption temperatures imply (2.1 eV or 93% more, for an assumed prefactor of 10¹⁴ per second), which missed our mark, so a real face probably loses them by another route. These checks, and any counts of repeated searches, are from calculations in our DFT code, another code. The quickest 26 of 28 steps that were searched afresh in both codes had the same sort of outcome, though in one a search found only a part of the path. Their r²SCAN+rVV10 barriers and other energies differed by a mean 0.018 eV (under 2%), and by at most 0.05 eV but for two reaction energies (0.13 and 0.28 eV), whose searches probably found different products. The other 2 weren't compared.", "In a random 44 steps with a whole barrier, a harder search from another seed moved that by a mean 0.04 eV (3%), and lowered no highest saddle by over 0.05 eV, but in two it found only a barrier 0.3 or 0.5 eV (5 or 48%) higher. Of eight with a partial or stray path, it lowered one by 1.05 eV (75% of those barriers' mean). Of 11 with no barrier, it gave a saddle in one. ", "Energies are electronic ones, extrapolated to no smearing, with no zero-point, thermal or entropy terms and no spin–orbit coupling. They hold for this slab and coverage, and the slab's size wasn't varied for this case."], "doubts": ["This takes an atom from a perfect terrace, and leaves its neighbour stranded beside the vacancy. On a real face that neighbour can move away, and atoms at steps and defects can leave first, which weren't calculated.", "The alloy is one random arrangement, with each layer half Ge and every dimer Si–Ge, whereas Ge gathers at a real face."], "reacting_bonds": {"mechanism_searched": "The reacting Si atom takes Cl from a neighbour to which it's bonded, and parts from all three of its neighbours.", "site_and_mechanism": "with the giver drawn towards the vacancy", "bonds_to_form": ["Si53–Cl74"], "bonds_to_break": ["Ge50–Cl74", "Si53–Ge45", "Si53–Ge46", "Si53–Ge50"], "pairs_that_the_search_drew_together": ["Ge50–Ge45", "Ge50–Ge46"]}, "outcome": "Two saddles were found on the path. The step's largest rise is from the surface before the step to the products apart.", "values": [{"quantity": "barrier", "definition": "The energy of saddle 2 less that of the surface before the step. It's the path's largest rise from a minimum to a later saddle.", "eV": {"r²SCAN+rVV10": 3.67, "HSE06-D3(BJ)": 3.76, "rev-vdW-DF2": 3.02, "RPBE": 3.33}, "agreement": "The slab's 3 methods with dispersion span 0.74 eV, or 20% of r²SCAN+rVV10's value.", "zero_point_term_to_add_eV": {"r²SCAN+rVV10": -0.07}}, {"quantity": "reverse barrier", "definition": "The energy of saddle 2 less that of the path's end. It's the largest such rise on the way back from the path's end.", "eV": {"r²SCAN+rVV10": 0.21, "HSE06-D3(BJ)": 0.24, "rev-vdW-DF2": 0.39, "RPBE": 0.66}, "agreement": "The slab's 3 methods with dispersion span 0.18 eV, or 86% of r²SCAN+rVV10's value.", "zero_point_term_to_add_eV": {"r²SCAN+rVV10": 0.0}}, {"quantity": "largest rise", "definition": "Each method's own largest rise from one state to a later one, between the reactants and the products, among the states that it calculated. In r²SCAN+rVV10 it's from the surface before the step to the products apart.", "eV": {"r²SCAN+rVV10": 4.22, "HSE06-D3(BJ)": 4.43, "rev-vdW-DF2": 3.37, "RPBE": 3.33}, "agreement": "The slab's 3 methods with dispersion span 1.06 eV, or 25% of r²SCAN+rVV10's value.", "zero_point_term_to_add_eV": {"r²SCAN+rVV10": -0.1}}, {"quantity": "reaction energy", "definition": "The energy of the products apart less that of the surface before the step. It's negative where the step releases energy. The surface after is the lowest of 3 relaxed forms.", "eV": {"r²SCAN+rVV10": 4.22, "HSE06-D3(BJ)": 4.43, "rev-vdW-DF2": 3.37, "RPBE": 2.41}, "agreement": "The slab's 3 methods with dispersion agree on the sign, and span 1.06 eV, or 25% of r²SCAN+rVV10's value. RPBE, without dispersion, has the same sign as r²SCAN+rVV10.", "zero_point_term_to_add_eV": {"r²SCAN+rVV10": -0.1}}, {"quantity": "reaction energy before anything leaves", "definition": "The energy of the path's end less that of the surface before the step.", "eV": {"r²SCAN+rVV10": 3.46, "HSE06-D3(BJ)": 3.52, "rev-vdW-DF2": 2.63, "RPBE": 2.67}, "agreement": "The slab's 3 methods with dispersion agree on the sign, and span 0.89 eV, or 26% of r²SCAN+rVV10's value. RPBE, without dispersion, has the same sign as r²SCAN+rVV10.", "zero_point_term_to_add_eV": {"r²SCAN+rVV10": -0.07}}, {"quantity": "desorption energy of what leaves", "definition": "The energy of the products apart less that of the path's end. It includes the surface's relaxation afterwards, and no barrier to it was searched for.", "eV": {"r²SCAN+rVV10": 0.76, "HSE06-D3(BJ)": 0.91, "rev-vdW-DF2": 0.74, "RPBE": -0.26}, "agreement": "The slab's 3 methods with dispersion agree on the sign, and span 0.17 eV, or 22% of r²SCAN+rVV10's value. RPBE, without dispersion, has the opposite sign to r²SCAN+rVV10.", "zero_point_term_to_add_eV": {"r²SCAN+rVV10": -0.03}}], "rate_constants": {"about": "log₁₀ of rates in s⁻¹ over one saddle at one site, by harmonic transition-state theory. Each takes its method's energies, and r²SCAN+rVV10's quantum vibrations of the atoms that the zero-point terms cover, with those under 50 cm⁻¹ raised to that. The spread is that of the methods with dispersion. It isn't the whole error, since tunnelling, other paths, anharmonic motion and the other atoms' entropy are left out. None is given where a barrier is too low for the theory, or from a molecule that the method binds by under 3kT. They haven't been checked against measurements, and aren't rates of growth or etching.", "tables": [{"of": "From the surface before the step over saddle 2. The products lie above this saddle, so the whole step can be far slower.", "rates": [{"celsius": 25, "log10_per_second": {"r²SCAN+rVV10": -47.1, "HSE06-D3(BJ)": -48.6, "rev-vdW-DF2": -36.2, "RPBE": -41.4}, "spread_in_decades": 12.4}, {"celsius": 250, "log10_per_second": {"r²SCAN+rVV10": -20.6, "HSE06-D3(BJ)": -21.4, "rev-vdW-DF2": -14.3, "RPBE": -17.3}, "spread_in_decades": 7.1}, {"celsius": 600, "log10_per_second": {"r²SCAN+rVV10": -6.4, "HSE06-D3(BJ)": -6.9, "rev-vdW-DF2": -2.7, "RPBE": -4.5}, "spread_in_decades": 4.2}]}, {"of": "Backwards from the path's end over saddle 2.", "rates": [{"celsius": 25, "log10_per_second": {"r²SCAN+rVV10": 8.6, "HSE06-D3(BJ)": 8.1, "rev-vdW-DF2": 5.5, "RPBE": null}, "spread_in_decades": 3.1}, {"celsius": 250, "log10_per_second": {"r²SCAN+rVV10": 10.2, "HSE06-D3(BJ)": 9.9, "rev-vdW-DF2": 8.4, "RPBE": null}, "spread_in_decades": 1.8}, {"celsius": 600, "log10_per_second": {"r²SCAN+rVV10": 11.0, "HSE06-D3(BJ)": 10.8, "rev-vdW-DF2": 9.9, "RPBE": null}, "spread_in_decades": 1.1}]}]}, "notes": ["A separate search over sites and conformers found no product of this equation alone that lies more than 0.05 eV below this path's.", "In rev-vdW-DF2 the atoms' moments differ much from r²SCAN+rVV10's in saddle 2."], "states": {"about": "All of these are r²SCAN+rVV10's, unless a key names another method. An atom's number is its place in the cell, and a bonded neighbour is any atom within about 1.3 times the sum of the covalent radii, which at a saddle can be a mere contact. Energies count from the surface before the step, with any arriving gas far away. An imaginary wavenumber is from DFT's curvature along a direction that the optimiser's model gave, so its size is roughly a lower limit. An atom's moment is that within its Voronoi cell. A slab's gap and edges are those of the whole thin slab at its k-points, surface states and underside included, so they aren't the material's own. Those points omit Γ, so they can overstate even the slab's gap, and serve only to compare states. Where a molecule has no bound empty level, its LUMO is a state of its box. The dipole is the whole cell's, and is positive where its positive end is on top. Bader's charges are left out where their basins were doubtful, and on a slab with covalent bonds between like atoms, where their signs can mislead. Hirshfeld's are on another scale, and are usually several times smaller. ", "in_order": [{"state": "the surface before the step", "is": "a minimum", "energy_eV": 0.0, "lengths_Å": {"Si53–Cl74": 3.78, "Ge50–Cl74": 2.16, "Si53–Ge45": 2.39, "Si53–Ge46": 2.38, "Si53–Ge50": 2.46, "Ge50–Ge45": 3.85, "Ge50–Ge46": 3.83}, "bonded_neighbours_Å": {"Ge45": "Si53 2.39, Si37 2.41, Si40 2.43, Ge52 2.45", "Ge46": "Si53 2.38, Ge54 2.44, Ge38 2.44, Ge33 2.45", "Ge50": "Cl74 2.16, Si47 2.40, Si42 2.41, Si53 2.46", "Si53": "Cl77 2.04, Ge46 2.38, Ge45 2.39, Ge50 2.46", "Cl74": "Ge50 2.16"}, "hirshfeld_charges_e": {"Ge45": -0.02, "Ge46": -0.01, "Ge50": 0.1, "Si53": 0.11, "Cl74": -0.13}, "gap_eV": {"r²SCAN+rVV10": 1.48, "HSE06-D3(BJ)": 1.89}, "band_edges_from_the_vacuum_eV": {"r²SCAN+rVV10": {"highest_filled": -6.3, "lowest_empty": -4.82}, "HSE06-D3(BJ)": {"highest_filled": -6.59, "lowest_empty": -4.7}}, "dipole_e_Å": -0.9}, {"state": "the path's start", "is": "a minimum", "energy_eV": 0.0, "lengths_Å": {"Si53–Cl74": 3.78, "Ge50–Cl74": 2.16, "Si53–Ge45": 2.39, "Si53–Ge46": 2.38, "Si53–Ge50": 2.46, "Ge50–Ge45": 3.85, "Ge50–Ge46": 3.83}}, {"state": "saddle 1", "is": "a saddle", "energy_eV": 1.43, "lengths_Å": {"Si53–Cl74": 2.21, "Ge50–Cl74": 2.64, "Si53–Ge45": 2.39, "Si53–Ge46": 2.38, "Si53–Ge50": 2.52, "Ge50–Ge45": 3.49, "Ge50–Ge46": 3.46}, "angles_deg": {"Ge50–Cl74–Si53": 62, "Ge45–Si53–Cl74": 122, "Ge46–Si53–Cl74": 124, "Ge50–Si53–Cl74": 67}, "bonded_neighbours_Å": {"Ge45": "Si53 2.39, Si37 2.41, Si40 2.43, Ge52 2.44", "Ge46": "Si53 2.38, Ge54 2.43, Ge38 2.44, Ge33 2.45", "Ge50": "Si47 2.37, Si42 2.39, Si53 2.52, Cl74 2.64", "Si53": "Cl77 2.11, Cl74 2.21, Ge46 2.38, Ge45 2.39, Ge50 2.52", "Cl74": "Si53 2.21, Ge50 2.64"}, "hirshfeld_charges_e": {"Ge45": -0.02, "Ge46": -0.01, "Ge50": 0.09, "Si53": 0.12, "Cl74": -0.04}, "gap_eV": {"r²SCAN+rVV10": 1.4, "HSE06-D3(BJ)": 1.82}, "dipole_e_Å": -0.85}, {"state": "intermediate 1", "is": "a minimum", "energy_eV": 1.42, "lengths_Å": {"Si53–Cl74": 2.12, "Ge50–Cl74": 2.93, "Si53–Ge45": 2.4, "Si53–Ge46": 2.39, "Si53–Ge50": 2.63, "Ge50–Ge45": 3.49, "Ge50–Ge46": 3.45}}, {"state": "saddle 2", "is": "a saddle", "energy_eV": 3.67, "lengths_Å": {"Si53–Cl74": 2.05, "Ge50–Cl74": 3.93, "Si53–Ge45": 3.65, "Si53–Ge46": 2.58, "Si53–Ge50": 4.37, "Ge50–Ge45": 3.59, "Ge50–Ge46": 3.57}, "angles_deg": {"Ge50–Cl74–Si53": 88, "Ge45–Si53–Cl74": 67, "Ge46–Si53–Cl74": 117, "Ge50–Si53–Cl74": 64}, "bonded_neighbours_Å": {"Ge45": "Si37 2.40, Si40 2.45, Ge52 2.49", "Ge46": "Ge33 2.47, Ge38 2.53, Ge54 2.57, Si53 2.58", "Ge50": "Si47 2.44, Si42 2.46", "Si53": "Cl77 2.03, Cl74 2.05, Ge46 2.58", "Cl74": "Si53 2.05"}, "hirshfeld_charges_e": {"Ge45": 0.0, "Ge46": -0.01, "Ge50": 0.11, "Si53": 0.22, "Cl74": -0.06}, "moments_muB": {"cell": 0.0, "Ge45": -0.32, "Si53": 0.31, "Ge46": 0.13}, "gap_eV": {"r²SCAN+rVV10": 0.32, "HSE06-D3(BJ)": 0.58}, "dipole_e_Å": -0.74}, {"state": "the path's end", "is": "a minimum", "energy_eV": 3.46, "lengths_Å": {"Si53–Cl74": 2.1, "Ge50–Cl74": 4.15, "Si53–Ge45": 4.57, "Si53–Ge46": 3.6, "Si53–Ge50": 5.26, "Ge50–Ge45": 3.57, "Ge50–Ge46": 3.51}, "bonded_neighbours_Å": {"Ge45": "Si37 2.43, Si40 2.47, Ge52 2.57, Ge46 3.01", "Ge46": "Ge38 2.47, Ge33 2.47, Ge54 2.58, Ge45 3.01", "Ge50": "Si47 2.43, Si42 2.46", "Si53": "Cl77 2.08, Cl74 2.10, Cl80 2.69", "Cl74": "Si53 2.10"}, "hirshfeld_charges_e": {"Ge45": 0.02, "Ge46": 0.01, "Ge50": 0.13, "Si53": 0.17, "Cl74": -0.13}, "gap_eV": {"r²SCAN+rVV10": 0.66, "HSE06-D3(BJ)": 0.96}, "dipole_e_Å": -0.89, "other_bonds_since_the_reactants": "Ge45–Ge46 and Si53–Cl80 formed"}, {"state": "the surface after the step", "is": "a minimum", "lengths_Å": {"Ge50–Ge45": 3.57, "Ge50–Ge46": 3.5}, "bonded_neighbours_Å": {"Ge45": "Si37 2.43, Si40 2.46, Ge52 2.57, Ge46 3.02", "Ge46": "Ge38 2.46, Ge33 2.48, Ge54 2.59, Ge45 3.02", "Ge50": "Si47 2.43, Si42 2.45"}, "hirshfeld_charges_e": {"Ge45": 0.02, "Ge46": 0.02, "Ge50": 0.12}, "gap_eV": {"r²SCAN+rVV10": 0.66, "HSE06-D3(BJ)": 0.97}, "band_edges_from_the_vacuum_eV": {"r²SCAN+rVV10": {"highest_filled": -6.25, "lowest_empty": -5.6}, "HSE06-D3(BJ)": {"highest_filled": -6.54, "lowest_empty": -5.57}}, "dipole_e_Å": -0.8, "other_bonds_since_the_reactants": "Ge45–Ge46 formed"}, {"state": "the leaving gas", "is": "a molecule of SiCl₂", "lengths_Å": {"Si53–Cl74": 2.08}, "bonded_neighbours_Å": {"Si53": "Cl77 2.08, Cl74 2.08", "Cl74": "Si53 2.08"}, "hirshfeld_charges_e": {"Si53": 0.26, "Cl74": -0.13}, "homo_lumo_gap_eV": {"r²SCAN+rVV10": 3.3, "HSE06-D3(BJ)": 4.11}}]}, "structures": {"about": "Positions in Å of the reacting groups and the atoms that hold them, with the vacuum along +z. The minima and saddles are r²SCAN+rVV10's. The slab is periodic in its plane, so two bonded atoms may be printed a cell apart.", "the path's start": "Ge33 13.80 5.49 12.59; Si37 8.28 5.54 12.39; Ge38 11.05 8.32 12.38; Si40 11.10 2.76 12.57; Si42 6.97 6.85 13.86; Ge45 9.66 4.22 13.88; Ge46 12.36 6.96 13.92; Si47 9.77 9.62 13.91; Ge50 8.82 7.77 15.11; Ge52 7.76 3.32 15.15; Si53 10.56 6.03 15.16; Ge54 13.31 8.87 15.10; Cl74 8.26 8.30 17.13; Cl77 11.03 5.54 17.08; Cl80 13.76 2.69 17.16", "saddle 1": "Ge33 13.80 5.48 12.63; Si37 8.27 5.53 12.39; Ge38 11.06 8.33 12.39; Si40 11.11 2.75 12.59; Si42 6.90 6.84 13.84; Ge45 9.65 4.22 13.87; Ge46 12.36 6.96 13.95; Si47 9.77 9.70 13.92; Ge50 9.03 7.57 14.65; Ge52 7.78 3.31 15.14; Si53 10.74 5.82 15.27; Ge54 13.33 8.87 15.11; Cl74 9.74 6.69 17.04; Cl77 11.99 4.54 16.39; Cl80 14.11 2.30 17.33", "saddle 2": "Ge33 13.80 5.50 12.63; Si37 8.29 5.56 12.38; Ge38 11.02 8.23 12.50; Si40 11.13 2.80 12.56; Si42 7.04 6.93 13.85; Ge45 9.76 4.37 13.86; Ge46 12.28 6.76 14.13; Si47 9.63 9.58 13.94; Ge50 8.98 7.60 15.20; Ge52 7.84 3.37 15.08; Si53 12.49 5.17 16.16; Ge54 13.24 8.94 15.11; Cl74 10.75 4.65 17.11; Cl77 13.64 5.99 17.63; Cl80 13.79 2.49 17.19", "the path's end": "Ge33 13.77 5.46 12.61; Si37 8.34 5.58 12.40; Ge38 11.00 8.24 12.41; Si40 11.14 2.79 12.57; Si42 7.05 6.95 13.85; Ge45 9.94 4.50 13.89; Ge46 12.06 6.63 13.96; Si47 9.65 9.58 13.92; Ge50 8.95 7.66 15.24; Ge52 7.94 3.47 15.13; Si53 13.21 5.13 17.02; Ge54 13.14 8.70 15.05; Cl74 11.15 4.81 17.32; Cl77 13.83 5.39 18.99; Cl80 13.85 2.53 17.21"}, "run_times": ["search for the step's paths with the learned potential PET-MAD and D3(BJ) (80 atoms): 1,896 s on 16 vCPUs (AMD EPYC).", "starts for a second search with the learned potential PET-MAD and D3(BJ) (80 atoms): 206 s on 8 vCPUs (AMD EPYC).", "searches for saddles and their ends with a learned potential, and not DFT (80 atoms): 122 s on one shared H100.", "r²SCAN+rVV10 relaxation in VASP, with the learned potential PET-MAD choosing the steps, 6 runs (77 to 80 atoms): 369 to 767 s each on 32 vCPUs (AMD EPYC).", "r²SCAN+rVV10 single point in VASP, after a rough start in RPBE, 12 runs (77 to 80 atoms): 309 to 2,717 s each on 32 vCPUs (AMD EPYC, Intel Xeon).", "r²SCAN+rVV10 search for saddles and their ends in VASP, with the learned potential PET-MAD choosing the steps (80 atoms): 31,343 s on 32 vCPUs (AMD EPYC).", "search for the lowest product with the learned potential PET-MAD and D3(BJ) (80 atoms): 154 s on 16 vCPUs (AMD EPYC).", "first guesses at the step's saddles with the learned potential PET-MAD and D3(BJ) (80 atoms): 321 s on 16 vCPUs (AMD EPYC).", "relaxations with a learned potential, and not DFT (77 atoms): 7 s on one shared H100.", "checks of the proposed structures with the learned potential PET-MAD and D3(BJ) (80 atoms): 29 s on 8 vCPUs (Intel Xeon).", "r²SCAN+rVV10 relaxation of a molecule in VASP, with the learned potential PET-MAD choosing the steps (3 atoms): 75 s on 8 vCPUs (AMD EPYC).", "r²SCAN+rVV10 single point of a molecule in VASP, after a rough start in RPBE (3 atoms): 162 s on 8 vCPUs (AMD EPYC).", "rev-vdW-DF2 single point of a molecule in VASP, after a rough start in RPBE (3 atoms): 68 s on 8 vCPUs (AMD EPYC).", "RPBE single point of a molecule in VASP, after a rough start in RPBE (3 atoms): 48 s on 8 vCPUs (AMD EPYC).", "HSE06-D3(BJ) single point of a molecule in VASP, after a rough start in RPBE (3 atoms): 25 s on 8 vCPUs (AMD EPYC).", "rev-vdW-DF2 single point in VASP, after a rough start in RPBE, 4 runs (77 to 80 atoms): 227 to 824 s each on 16 vCPUs (AMD EPYC, Intel Xeon).", "RPBE single point in VASP, after a rough start in RPBE, 4 runs (77 to 80 atoms): 146 to 343 s each on 16 vCPUs (AMD EPYC, Intel Xeon).", "HSE06-D3(BJ) single point in VASP, after a rough start in RPBE, 5 runs (77 to 80 atoms): 717 to 9,442 s each on 32 vCPUs (AMD EPYC).", "rev-vdW-DF2 single point in VASP, after a rough start in RPBE (80 atoms): 1,322 s on 32 vCPUs (AMD EPYC).", "RPBE single point in VASP, after a rough start in RPBE (80 atoms): 233 s on 32 vCPUs (Intel Xeon).", "r²SCAN+rVV10 force constants by finite differences in VASP, 5 runs (77 to 80 atoms): 6,931 to 14,998 s each on 32 vCPUs (AMD EPYC).", "r²SCAN+rVV10 force constants by finite differences in VASP (3 atoms): 460 s on 8 vCPUs (AMD EPYC)."]}